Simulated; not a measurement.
{"formula": "Pd4Ag3", "space_group": "I4/mmm", "property": "relaxed structure and formation energy", "method": {"name": "r²SCAN", "program": "dft", "known_error": "On alloys and other crystals with few anions or none in our tests, it missed measured formation enthalpies by 0.05 eV per atom and volumes by 1.5% on average. Its competing phases and elements may have used any of our builds. Put on one zero, their energies agreed within 0.13 meV per atom in nine of ten, but about one magnetic run in fifty ended in another state."}, "notes": ["A learned potential took the relaxation's first steps, and DFT finished it. No distortion of lower symmetry was looked for, except any that an order of spins or orbitals brings, so the crystal may be unstable against one.", "The hull is built from a list of measured and predicted phases of these elements, in the same method. Most of those were relaxed by a learned potential and then loosely by DFT, which in a few left the potential's cell as it was.", "In our tests the cohesive energies of 22 transition metals missed by 0.4 eV per atom on average, and a compound carries its elements' errors in proportion.", "The states at the Fermi level are averaged over about 0.1 eV.", "A label such as Pd1 counts that element's sites, in the structure's order.", "The formation energy is relative to fcc Pd (ferromagnetic in r²SCAN, unlike the real metal; the moments lower that metal by about 10 meV per Pd atom) and fcc Ag."], "structure": {"cell": {"a": 2.8, "c": 28.276}, "sites": [["Pd", "4e", 0, 0, 0.1409], ["Pd", "4e", 0, 0, 0.428], ["Ag", "2a", 0, 0, 0], ["Ag", "4e", 0, 0, 0.2877]], "relaxed_in": "r²SCAN", "before_relaxation": {"source": "a calculated one from the Alexandria database", "space_group": "I4/mmm", "cell": {"a": 2.832, "c": 28.548}, "sites": [["Pd", "4e", 0, 0, 0.1406], ["Pd", "4e", 0, 0, 0.4279], ["Ag", "2a", 0, 0, 0], ["Ag", "4e", 0, 0, 0.2878]]}}, "values": {"formation_energy_eV_per_atom": -0.046, "energy_above_hull_meV_per_atom": 19, "cohesive_energy_eV_per_atom": 3.62, "band_gap_eV": 0.0, "states_at_fermi_level_per_eV_per_atom": 0.56, "unenhanced_sommerfeld_coefficient_mJ_per_K2_per_mol_of_atoms": 1.33, "density_g_per_cm3": 11.22, "volume_Å3_per_atom": 15.84, "magnetic_order": "none", "dimensions_of_bonding": 3, "is_polar": false, "nearest_neighbours_Å": {"Pd–Pd": 2.78, "Ag–Ag": 2.8}, "neighbours": {"Pd1": "8 Pd (4 at 2.78 and 4 at 2.80 Å) and 4 Ag at 2.83 Å [cuboctahedron]", "Pd2": "8 Pd (4 at 2.78 and 4 at 2.80 Å) and 4 Ag at 2.84 Å [cuboctahedron]", "Ag1": "4 Ag at 2.80 Å and 8 Pd at 2.84 Å [cuboctahedron]", "Ag2": "8 Ag (4 at 2.80 and 4 at 2.91 Å) and 4 Pd at 2.83 Å [cuboctahedron]"}, "lowest_mixture_of_other_formulas": [{"formula": "PdAg", "space_group": "R-3m", "share_of_atoms": 0.857, "formation_energy_eV_per_atom": -0.076, "structure_is_from": "the Materials Project"}, {"formula": "Pd", "share_of_atoms": 0.143}], "energy_above_that_mixture_meV_per_atom": 19}, "notes_on_the_results": {"notes": ["Another structure of this formula, one from Alexandria in space group Immm, lies 6 meV per atom below the crystal. That structure has a formation energy of −0.052 eV per atom and 15.8 Å³ per atom, and is listed with 7 atoms in its primitive cell. On its own mesh of k-points, that structure's gap is zero in r²SCAN.", "No lower state came from starting with parallel or opposed spins."]}, "run_times": {"relaxation_and_ground_state": ["The learned potential PET-MAD, first guess at the structure, which DFT may not use (7 atoms): 9 s on 4 vCPUs (Intel Xeon).", "r²SCAN single point, 11 runs (7 atoms): from 6 s (324 k-points, light settings) to 19 s (324 k-points, spin-polarised, light settings) on 4 vCPUs (AMD EPYC), summing to 2.2 min.", "r²SCAN single point, 2 runs (14 atoms, spin-polarised, light settings): 13 s (200 k-points) and 23 s (196 k-points) on 16 vCPUs (AMD EPYC).", "r²SCAN relaxation (7 atoms, 400 k-points, 5 steps): 16 s on 4 vCPUs (AMD EPYC).", "r²SCAN relaxation (7 atoms, 784 k-points, 4 steps): 8 s on 16 vCPUs (AMD EPYC).", "r²SCAN single point with band energies (7 atoms, 400 k-points, bands at 229 k-points): 23 s on 4 vCPUs (AMD EPYC).", "Together these used 24 vCPU-minutes."]}}